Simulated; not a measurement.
{"formula": "Rb2BiNpSe4", "space_group": "P2/m", "property": "band gap", "method": {"name": "HSE06, without phonons or spin–orbit coupling", "program": "dft", "known_error": "We have no test on such magnets, and in our tests on four magnetic dioxides of actinides HSE06 missed the measured gap by 0.3 eV on average."}, "notes": ["Whether the gap is direct is judged in the zone of the magnetic cell, which is 4 times as large as the crystal's primitive cell and folds its bands.", "Spin–orbit coupling, which is left out, may narrow this gap.", "In our tests on 266 insulators with bismuth, it took 0.45 eV off the gap in the median, and up to 1.7.", "HSE06 with spin–orbit coupling isn't set up here for magnets.", "The remaining notes are on the crystal's structure and ground state.", "A partly filled 5f shell has several states in r²SCAN, and a calculation can end in one that is up to 0.1 eV per atom above the lowest, with another gap and another ranking of the magnetic orders.", "The ground state's moments on neptunium are the spins alone, without the orbital moments that spin–orbit coupling brings. The real moments on neptunium, and their order, may be quite different, or they may vanish.", "r²SCAN puts the filled 5f levels of neptunium too high and the empty ones too low, so the real gap may be much wider than r²SCAN's.", "The ground state's band edges weren't searched for again with spin–orbit coupling, so its gap with that may be too wide. The ground state's two gaps alone don't show whether spin–orbit coupling has inverted the bands.", "r²SCAN+rVV10 can choose the wrong magnetic order, or give one to a crystal that really has none."], "caution": "The crystal's structure or ground state is in some doubt; see the notes after the results.", "structure": {"cell": {"a": 7.485, "b": 4.313, "c": 8.287, "beta": 107.48}, "sites": [["Rb", "1a", 0, 0, 0], ["Rb", "1e", 0.5, 0.5, 0], ["Bi", "1f", 0, 0.5, 0.5], ["Np", "1g", 0.5, 0, 0.5], ["Se", "2m", 0.2355, 0, 0.7049], ["Se", "2n", 0.2668, 0.5, 0.2977]], "relaxed_in": "r²SCAN+rVV10", "starting_structure": "a calculated one from the Alexandria database"}, "values": {"band_gap_eV": 1.93, "gap_type": "direct", "least_direct_gap_eV": 1.93, "band_gap_with_spin_orbit_eV": null}, "ground_state": {"method": "r²SCAN+rVV10", "program": "dft", "energy_above_hull_meV_per_atom": 0, "band_gap_eV": 1.04, "band_gap_with_spin_orbit_eV": 0.32, "magnetic_order": "antiferromagnetic", "kind_of_order_is_decided_in_this_method": false}, "notes_on_the_results": {"notes": ["The remaining notes are on the crystal's structure and ground state.", "A run with spin–orbit coupling can settle in several states, so it was started both afresh and from the saved density of a run without the coupling. The two ended 2 meV per Np atom apart, which is too close to rank. The values with the coupling are those of the start from the density, and the fresh start had a gap of 0.43 eV. These starts can't rule out a still lower state. Each run that read the density was on the DFT code, and its time includes a repeat of the run that saved it.", "The magnetic order is undecided, since the states that were compared may fill their orbitals differently."]}, "run_times": {"this_property": ["HSE06 single point with band energies, 2 runs (32 atoms, 6 k-points, bands at 7 k-points, spin-polarised): 23 to 29 min each on 32 vCPUs (Intel Xeon).", "PBEsol+U single point, with its SCF unconverged, 2 runs (32 atoms, 6 k-points, spin-polarised): 6.0 to 15 min each on 4 vCPUs (Intel Xeon).", "PBEsol+U single point (32 atoms, 6 k-points, spin-polarised): 8.1 min on 16 vCPUs (Intel Xeon).", "PBEsol+U single point (32 atoms, 6 k-points, spin-polarised): 88 s on 4 vCPUs (Intel Xeon).", "PBEsol+U search for the lowest filling of the orbitals (32 atoms, 6 k-points, spin-polarised, light settings): 8.9 min on 16 vCPUs (Intel Xeon).", "Together these used 33 vCPU-hours."]}}